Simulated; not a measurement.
{"formula": "Ca2GeS3", "space_group": "Immm", "property": "dielectric response", "method": {"name": "r²SCAN perturbation theory, at 0 K", "program": "dft", "known_error": "In our tests against measurements, in r²SCAN, electronic permittivities of main-group and closed-shell compounds were typically 4% too high (65 crystals)."}, "notes": ["The indices and the reflectance, at normal incidence, hold well below the gap and above the vibrations, and the polarisability is by Clausius and Mossotti's relation. A single permittivity is a mean over directions, and the single index and the reflectance follow from the mean electronic permittivity. The principal indices are listed lowest first, and the birefringence is their spread.", "Tensors have x along a and y in the plane of a and b, and a Born tensor is that of the atom at its site's listed position, with a row for each direction of the field. An element's sites are numbered in the structure's order.", "The listed frequencies are harmonic, at Γ and transverse, with each degenerate set given once, and a negative one is imaginary. Stability away from Γ wasn't calculated.", "The remaining notes are on the crystal's structure and ground state.", "The gap in r²SCAN is typically 20 to 30% too narrow, by our tests."], "values": {"static_permittivity": null, "electronic_permittivity": 8.01, "ionic_permittivity": null, "refractive_index": 2.83, "principal_refractive_indices": [2.537, 2.665, 3.237], "birefringence": 0.7, "reflectance_below_the_gap": 0.228, "electronic_polarisability_Å3_per_formula_unit": 22.3, "static_permittivity_tensor": null, "electronic_permittivity_tensor": [[7.1, 0, 0], [0, 10.5, 0], [0, 0, 6.43]], "born_charges_e": [{"site": "Ca", "mean": 2.3, "tensor": [[2.23, 0, 0], [0, 2.11, 0], [0, 0, 2.58]]}, {"site": "Ge", "mean": 4.46, "tensor": [[4.63, 0, 0], [0, 5.5, 0], [0, 0, 3.23]]}, {"site": "S1", "mean": -3.39, "tensor": [[-2.18, 0, 0], [0, -5.74, 0], [0, 0, -2.23]]}, {"site": "S2", "mean": -2.84, "tensor": [[-3.45, 0, 0], [0, -1.99, 0], [0, 0, -3.07]]}], "infrared_active_frequencies_cm-1": [-176, -85, 130, 130, 162, 192, 246, 263, 264], "permittivity_that_each_adds": null, "other_optical_frequencies_cm-1": [157, 158, 209, 213, 243, 271], "highest_polar_longitudinal_frequency_cm-1": 334}, "structure": {"cell": {"a": 3.977, "b": 5.61, "c": 11.949}, "sites": [["Ca", "4i", 0, 0, 0.3341], ["Ge", "2a", 0, 0, 0], ["S", "2d", 0.5, 0, 0.5], ["S", "4j", 0.5, 0, 0.1624]], "relaxed_in": "r²SCAN", "starting_structure": "a calculated one from the Alexandria database"}, "ground_state": {"method": "r²SCAN", "program": "dft", "energy_above_hull_meV_per_atom": 107, "magnetic_order": "none"}, "notes_on_the_results": {"notes": ["The static permittivity is too unsure to count as a result. A vibration at Γ is imaginary, at 176i cm⁻¹, so in r²SCAN the crystal would distort, unless zero-point motion or heat holds it. The ions' response holds only at a minimum. Moving the atoms along the vibration at 176i cm⁻¹ would lower the space group to Imm2. From the electrons and the real vibrations alone, the static permittivity would be 14.5 along a, 13.7 along b and 24.2 along c, with a mean of 17.5. That leaves out a polar vibration that came out imaginary or at zero, so a real crystal's value may be far higher for a field along that vibration's dipole.", "The lowest optical vibration's kinetic energy is 65% S and 34% Ge, and the highest one's 64% S and 36% Ca.", "By site, the lowest vibration's kinetic energy is 65% S1 and 34% Ge.", "The structure's symmetry forbids piezoelectricity."]}, "run_times": {"this_property": ["r²SCAN DFPT Γ-point phonons, permittivity and Born charges with their ground state (6 atoms, 120 k-points, 1,875-point k-mesh for the density and further k-points of its own for the field's response): 29 s on 16 vCPUs (AMD EPYC)."]}}